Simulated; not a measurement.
{"material": "amorphous SiO₂/largely crystalline HfO₂ with an oxide layer of 75% Ti and 25% Sn", "family": "dipole layers between amorphous silica and largely crystalline hafnia", "design": {"dopant": "Sn", "codopant": "Ti", "share": 75}, "added_cations_1e14_per_cm2": {"Sn": 1.81, "Ti": 5.44}, "method": "Learned potentials made this structure. NEP89 quenched the two films, and PET-MAD relaxed them, and then, with every mass set to 25 u, melted the middle of the stack at 5000 K, held it at 3200 K for 4.5 ps, cooled it to 1400 K in 9 ps and then to 100 K, and relaxed it. r²SCAN at 500 eV (PAW, Γ point, dipole correction) then relaxed it for up to 12 steps, towards 0.12 eV/Å. Atoms tagged 0 stayed where the potentials put them, and those tagged 2 moved as one body. The undoped stacks' and crystalline oxides' values were calculated beforehand in the DFT code, with the same PAW files. A threshold shift is the vacuum step of a blank, which is the same stack with a layer of HfO₂, less this stack's.", "check_against_measurements": "This method missed its check: for six elements, differences between mean shifts were 0.32 V off, where 0.25 was allowed and predicting no change gives 0.44. That supports a large change's direction, and not its size. The other quantities are unchecked. No measured shift was compared for Sn. Measured with Ti alone, in other stacks: about +0.25 V for 1 nm of its oxide (Maeng et al., Applied Physics Letters 96, 082905, 2010).", "limits": "There is no silicon channel, gate metal or fixed charge, and the layer was put at the interface by hand. The potentials have no explicit long-range electrostatics. PET-MAD's energies favour large dipoles more than r²SCAN's do, so it probably exaggerates differences between layers. The slab's free faces can set its gap. The melt's height is fixed by an assumed volume for each oxide, which the added thickness mostly repeats.", "note": "This is one small glass. Its step scatters from glass to glass by 0.6 to 1.2 V, depending on the layer, so only the mean of many is a prediction. A state's shares are as the DFT code divides it among the atoms, and another division would give other shares.", "zero_of_the_shifts": "The blank only adds HfO₂ to HfO₂, which should shift nothing, yet its vacuum step lies 0.26 ± 0.05 V from that of the stack with no layer, for an unknown cause. So the zero of these shifts is unsure by about that much, and those from the blank were mostly more negative than the measured ones. This layer's mean shift is negative from the blank and positive from the stack with no layer, so the calculation doesn't show which way it moves a threshold.", "threshold_shift_of_all_cells_V": {"mean": -0.15, "standard_error": 0.065, "cells": 123, "mean_from_the_stack_with_no_layer": 0.126}, "r2SCAN": {"vacuum_step_hafnia_less_silica_eV": -1.352, "slab_gap_eV": 3.278, "highest_filled_state_shares": {"Si": 0.01, "O": 0.96, "Hf": 0.01, "Ti": 0.02, "Sn": 0.01}, "lowest_empty_state_shares": {"Si": 0.01, "O": 0.38, "Hf": 0.04, "Ti": 0.35, "Sn": 0.23}, "threshold_shift_V": -0.56, "largest_force_left_eV_per_angstrom": 0.12, "dopants": {"Sn": {"effective_coordination_number": 4.8, "oxygen_bond_angstrom": 2.026, "share_of_its_oxygens_on_Si": 0.22, "share_of_its_oxygens_on_Hf": 0.56}, "Ti": {"effective_coordination_number": 4.23, "oxygen_bond_angstrom": 1.86, "share_of_its_oxygens_on_Si": 0.42, "share_of_its_oxygens_on_Hf": 0.16}}, "Si_O_Si_bridges": 43, "oxygens_on_one_Si": 10, "O_O_bonds": 0}, "structure_from_the_learned_potentials": {"cell_angstrom": [10.5, 10.5, 29.0], "elements": "Si Si O O O O Si Si O Si Si Si O O Si O O O O O Si Si Si O Si Si O O Si Si O Si O O O O O Si Si O O O O O O O O O O O Si O Si O O O Si O O O Si O O O O O O O O Si Si O O O O O O O O Hf Hf O Hf Hf O O Hf O O Hf Hf O O O Hf O O O O O O O Hf O O Hf Hf Hf Hf O O Hf Hf O O O Hf Hf O O O O O O Hf O O Hf Hf O O O O Hf O O Hf O O O Hf O Hf O Ti Ti O O O Ti O Sn Ti O O O O O Ti Ti O O Sn O O O O O", "tags": "010100010111011111010101011000001110111100011011101101011010000110011010122222112222222112211212121211111112222112212221112122121212211111221111111111111111111111111111", "positions_angstrom": [[0.085, 1.847, 6.269], [1.042, 8.196, 9.32], [5.733, 1.923, 8.932], [9.417, 10.46, 13.293], [9.48, 2.924, 5.638], [9.494, 8.159, 6.209], [8.336, 3.964, 6.265], [2.467, 6.023, 15.432], [6.788, 7.422, 5.979], [3.314, 2.538, 11.299], [6.832, 1.969, 10.116], [2.213, 10.177, 11.456], [6.843, 3.628, 5.69], [3.116, 6.618, 11.517], [4.201, 7.859, 11.249], [2.598, 5.732, 13.839], [0.067, 7.778, 14.121], [3.65, 8.645, 13.862], [8.656, 5.58, 6.16], [10.48, 7.794, 18.155], [0.212, 9.227, 6.56], [10.39, 3.734, 11.526], [4.4, 2.756, 8.536], [8.816, 3.824, 12.032], [8.275, 7.118, 6.641], [8.716, 6.99, 9.723], [1.257, 9.223, 10.553], [4.267, 8.167, 5.198], [3.259, 9.254, 5.948], [3.869, 7.798, 8.316], [1.657, 8.867, 5.837], [5.261, 3.991, 5.951], [6.665, 3.519, 10.656], [8.362, 5.441, 10.025], [7.769, 8.023, 13.561], [4.216, 2.88, 5.326], [3.613, 9.368, 11.379], [5.854, 1.348, 12.741], [7.096, 7.367, 12.234], [3.667, 3.213, 9.866], [1.594, 2.156, 5.72], [10.28, 0.24, 6.073], [2.362, 7.375, 8.744], [4.709, 7.782, 9.692], [2.393, 1.226, 10.951], [8.092, 7.309, 8.261], [8.313, 1.706, 9.501], [0.4, 2.46, 12.405], [5.552, 7.798, 12.126], [3.715, 9.208, 7.518], [7.652, 4.643, 11.233], [7.987, 7.814, 10.923], [5.203, 6.975, 5.877], [7.022, 5.72, 12.251], [8.313, 3.641, 7.845], [6.798, 2.455, 13.403], [4.509, 9.723, 14.734], [0.012, 2.103, 7.87], [10.33, 7.181, 9.697], [4.516, 6.73, 7.316], [3.172, 1.799, 5.997], [5.078, 5.465, 5.251], [3.427, 1.845, 7.608], [0.762, 5.112, 11.831], [10.22, 3.466, 9.928], [3.462, 0.288, 5.44], [4.916, 3.97, 7.563], [1.599, 10.256, 12.963], [6.578, 0.908, 11.321], [9.313, 2.744, 8.739], [2.344, 5.371, 12.282], [0.502, 9.185, 8.178], [8.176, 0.806, 18.21], [4.294, 4.268, 21.99], [1.817, 2.513, 23.747], [4.626, 6.018, 23.801], [9.876, 2.511, 23.802], [1.817, 6.016, 23.748], [2.943, 4.24, 18.328], [9.438, 5.936, 18.383], [3.183, 9.515, 22.274], [7.066, 9.517, 23.746], [5.771, 7.764, 23.376], [0.52, 4.26, 23.377], [4.294, 0.766, 21.99], [1.766, 7.766, 21.789], [0.519, 7.762, 23.376], [0.087, 4.199, 18.151], [8.173, 9.488, 20.076], [0.522, 0.761, 23.377], [8.434, 9.514, 22.274], [0.402, 6.01, 19.862], [8.155, 6.065, 20.076], [9.546, 0.762, 21.989], [4.21, 2.523, 18.235], [7.016, 7.762, 21.789], [8.45, 9.16, 16.019], [1.817, 9.513, 23.747], [0.35, 9.632, 19.767], [7.068, 6.017, 23.749], [9.28, 4.899, 14.164], [2.938, 9.627, 20.042], [6.763, 4.31, 19.692], [5.557, 6.024, 19.992], [5.307, 0.695, 18.152], [1.428, 7.802, 19.646], [1.496, 4.232, 19.684], [3.182, 6.017, 22.275], [5.769, 0.764, 23.377], [4.625, 9.514, 23.801], [7.064, 2.513, 23.746], [4.244, 9.465, 18.381], [9.331, 9.513, 18.338], [9.877, 6.012, 23.799], [1.766, 4.264, 21.791], [2.796, 0.835, 17.955], [8.433, 2.511, 22.275], [8.433, 6.012, 22.274], [4.623, 2.518, 23.802], [5.398, 7.676, 18.037], [0.331, 2.441, 19.927], [2.886, 7.794, 18.254], [9.544, 4.26, 21.99], [8.148, 2.499, 20.16], [3.183, 2.517, 22.274], [7.016, 0.764, 21.79], [0.224, 0.873, 17.8], [5.768, 4.266, 23.378], [9.381, 2.537, 18.514], [7.014, 4.266, 21.791], [1.075, 5.31, 15.853], [1.766, 0.767, 21.789], [9.544, 7.763, 21.987], [6.695, 7.719, 19.748], [7.908, 7.864, 18.137], [8.147, 4.207, 18.262], [6.74, 0.776, 19.645], [2.901, 2.42, 20.102], [4.295, 7.766, 21.988], [9.876, 9.512, 23.801], [1.56, 0.804, 19.654], [2.859, 6.038, 20.16], [4.043, 6.04, 18.507], [5.657, 2.583, 19.73], [8.217, 3.322, 14.248], [9.173, 9.036, 14.286], [9.404, 2.089, 14.748], [0.557, 10.059, 15.358], [5.434, 0.168, 13.789], [10.113, 6.1, 15.079], [3.787, 5.674, 16.292], [6.906, 7.82, 16.318], [0.219, 1.261, 13.784], [2.876, 3.866, 12.09], [5.606, 9.456, 19.89], [5.394, 9.166, 15.976], [4.468, 1.981, 12.24], [6.264, 6.24, 15.384], [1.606, 0.756, 16.332], [1.898, 8.916, 14.492], [7.308, 3.645, 15.715], [8.964, 6.354, 16.408], [5.554, 4.496, 16.01], [3.124, 10.279, 15.529], [5.484, 4.527, 18.038], [1.453, 1.989, 15.149], [4.502, 2.842, 16.287], [2.141, 7.596, 15.682]]}, "structure_after_r2SCAN": {"cell_angstrom": [10.5, 10.5, 29.0], "elements": "Si Si O O O O Si Si O Si Si Si O O Si O O O O O Si Si Si O Si Si O O Si Si O Si O O O O O Si Si O O O O O O O O O O O Si O Si O O O Si O O O Si O O O O O O O O Si Si O O O O O O O O Hf Hf O Hf Hf O O Hf O O Hf Hf O O O Hf O O O O O O O Hf O O Hf Hf Hf Hf O O Hf Hf O O O Hf Hf O O O O O O Hf O O Hf Hf O O O O Hf O O Hf O O O Hf O Hf O Ti Ti O O O Ti O Sn Ti O O O O O Ti Ti O O Sn O O O O O", "tags": "010100010111011111010101011000001110111100011011101101011010000110011010122222112222222112211212121211111112222112212221112122121212211111221111111111111111111111111111", "positions_angstrom": [[0.085, 1.847, 6.269], [1.05, 8.207, 9.321], [5.733, 1.923, 8.932], [9.42, 10.555, 13.273], [9.48, 2.924, 5.638], [9.494, 8.159, 6.209], [8.336, 3.964, 6.265], [2.455, 6.098, 15.407], [6.788, 7.422, 5.979], [3.321, 2.579, 11.3], [6.838, 1.985, 10.11], [2.227, 10.203, 11.454], [6.843, 3.628, 5.69], [3.11, 6.656, 11.491], [4.203, 7.884, 11.238], [2.588, 5.814, 13.812], [0.051, 7.904, 14.104], [3.658, 8.733, 13.918], [8.656, 5.58, 6.16], [10.496, 7.982, 18.155], [0.212, 9.227, 6.56], [10.398, 3.764, 11.51], [4.4, 2.756, 8.536], [8.836, 3.863, 12.041], [8.275, 7.118, 6.641], [8.722, 7.006, 9.72], [1.285, 9.244, 10.543], [4.267, 8.167, 5.198], [3.259, 9.254, 5.948], [3.869, 7.798, 8.316], [1.657, 8.867, 5.837], [5.261, 3.991, 5.951], [6.688, 3.537, 10.645], [8.382, 5.457, 10.028], [7.766, 8.073, 13.526], [4.216, 2.88, 5.326], [3.628, 9.392, 11.402], [5.87, 1.422, 12.74], [7.09, 7.385, 12.218], [3.668, 3.238, 9.859], [1.594, 2.156, 5.72], [10.28, 0.24, 6.073], [2.362, 7.375, 8.744], [4.714, 7.813, 9.686], [2.424, 1.248, 10.955], [8.092, 7.309, 8.261], [8.318, 1.707, 9.502], [0.434, 2.502, 12.38], [5.542, 7.802, 12.127], [3.715, 9.208, 7.518], [7.666, 4.664, 11.228], [7.97, 7.829, 10.906], [5.203, 6.975, 5.877], [7.024, 5.736, 12.25], [8.313, 3.641, 7.845], [6.81, 2.539, 13.394], [4.518, 9.833, 14.749], [0.012, 2.103, 7.87], [10.332, 7.206, 9.714], [4.516, 6.73, 7.316], [3.172, 1.799, 5.997], [5.078, 5.465, 5.251], [3.427, 1.845, 7.608], [0.764, 5.146, 11.807], [10.215, 3.481, 9.919], [3.462, 0.288, 5.44], [4.916, 3.97, 7.563], [1.602, 10.29, 12.957], [6.586, 0.947, 11.336], [9.313, 2.744, 8.739], [2.34, 5.416, 12.263], [0.502, 9.185, 8.178], [8.186, 0.984, 18.209], [4.272, 4.458, 21.984], [1.795, 2.703, 23.742], [4.604, 6.208, 23.796], [9.854, 2.7, 23.796], [1.795, 6.205, 23.742], [2.958, 4.418, 18.335], [9.447, 6.12, 18.392], [3.161, 9.704, 22.269], [7.044, 9.706, 23.74], [5.749, 7.954, 23.37], [0.498, 4.45, 23.371], [4.272, 0.956, 21.985], [1.744, 7.955, 21.783], [0.497, 7.951, 23.37], [0.1, 4.383, 18.155], [8.163, 9.666, 20.068], [0.5, 0.951, 23.372], [8.412, 9.704, 22.268], [0.396, 6.197, 19.865], [8.146, 6.256, 20.073], [9.524, 0.952, 21.984], [4.203, 2.68, 18.231], [6.994, 7.951, 21.783], [8.429, 9.294, 15.969], [1.795, 9.703, 23.742], [0.34, 9.82, 19.772], [7.046, 6.206, 23.743], [9.249, 5.028, 14.151], [2.927, 9.808, 20.04], [6.758, 4.495, 19.681], [5.541, 6.207, 19.99], [5.318, 0.864, 18.148], [1.435, 7.985, 19.639], [1.497, 4.416, 19.678], [3.16, 6.207, 22.269], [5.747, 0.954, 23.371], [4.603, 9.704, 23.796], [7.042, 2.703, 23.74], [4.251, 9.643, 18.396], [9.346, 9.698, 18.349], [9.855, 6.202, 23.794], [1.744, 4.454, 21.786], [2.803, 1.001, 17.952], [8.411, 2.701, 22.27], [8.411, 6.202, 22.268], [4.601, 2.707, 23.797], [5.416, 7.847, 18.028], [0.32, 2.616, 19.923], [2.894, 7.978, 18.24], [9.522, 4.45, 21.985], [8.134, 2.682, 20.149], [3.161, 2.706, 22.268], [6.994, 0.953, 21.784], [0.232, 1.041, 17.786], [5.746, 4.455, 23.372], [9.383, 2.723, 18.513], [6.991, 4.455, 21.786], [1.078, 5.352, 15.816], [1.744, 0.956, 21.784], [9.522, 7.953, 21.982], [6.698, 7.895, 19.746], [7.93, 8.032, 18.128], [8.155, 4.396, 18.262], [6.741, 0.957, 19.635], [2.89, 2.598, 20.092], [4.273, 7.956, 21.982], [9.854, 9.701, 23.795], [1.554, 0.984, 19.652], [2.85, 6.229, 20.143], [4.051, 6.217, 18.496], [5.648, 2.771, 19.707], [8.215, 3.432, 14.239], [9.142, 9.118, 14.248], [9.419, 2.207, 14.732], [0.568, 10.184, 15.373], [5.449, 0.247, 13.787], [10.136, 6.21, 15.061], [3.79, 5.813, 16.266], [6.914, 7.962, 16.33], [0.213, 1.337, 13.786], [2.891, 3.918, 12.089], [5.6, 9.628, 19.888], [5.424, 9.308, 15.983], [4.483, 2.055, 12.248], [6.291, 6.385, 15.398], [1.618, 0.889, 16.323], [1.9, 9.024, 14.508], [7.308, 3.763, 15.711], [9.012, 6.502, 16.402], [5.561, 4.641, 16.003], [3.142, 10.397, 15.544], [5.507, 4.727, 18.019], [1.48, 2.09, 15.104], [4.498, 3.004, 16.292], [2.077, 7.66, 15.664]]}, "run_times": ["melt and quench of 2 cells with the learned potential PET-MAD, 64 runs (168 atoms): 2,200 to 5,316 s each on 4 vCPUs (AMD EPYC, Intel Xeon).", "r²SCAN relaxation, 128 runs (168 atoms): 105 to 1,274 s each on 16 vCPUs (AMD EPYC, Intel Xeon).", "HSE06 single point, 4 runs (168 atoms): 670 to 1,073 s each on 16 vCPUs (AMD EPYC, Intel Xeon)."]}